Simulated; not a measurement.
{"material": "amorphous Hf₂Nb₂O₉ on Si₃Ge", "family": "amorphous insulators on silicon, germanium and other cubic channels", "design": {"channel": "Si3Ge", "host": "Hf", "guest": "Nb", "share": 0.5, "nitrogen": 0}, "what": "one cell of amorphous Hf₂Nb₂O₉", "formula": "Hf16Nb16O72", "method": "Quenched from the melt with the learned potential PET-MAD, which also gave the vibrations, and relaxed with its cell in r²SCAN (our DFT code). The gap with vibrations is from one snapshot, so its difference from the gap at rest is noisy. A gap is at Γ. It passes over one filled level for every 20 anions, and up to as many empty ones that are spread over fewer than ten atoms. The number of empty levels that are passed over is 2 in r²SCAN, 2 in HSE06, and in dielectric-dependent PBE0 2 at rest and 4 in the snapshot. So those four gaps may not all end on the same level. With 2 empty levels passed over in each, and the same filled ones, the gaps would be 3.91, 4.97, 5.76 and 5.60 eV. Our DFT code is version 0.2.0, and VASP is version 6.6.1, in our patched build r10. PET-MAD gives forces in two ways, as the gradient of its energy and by a quicker direct prediction, which needn't agree with it. This cell was quenched with the gradient, and the glasses in the method's own check against measurements with the direct forces. The optical permittivity is from r²SCAN in VASP.", "check_against_measurements": {"summary": "This method failed its check, against internal photoemission from one group on 12 channels and photoemission from seven groups on silicon. Between channels, a change in the insulator's conduction edge over the channel's valence edge was 0.68 eV off (root mean square), where 0.5 was allowed and predicting no change gives 0.70. A change of insulator was 0.69 eV off for electrons, against 0.64, and 0.87 for holes, against 0.92. Without silica, both were about twice as far off as predicting no change. Against internal photoemission, the conduction edges of insulators other than silica lay 0.5 eV too low on silicon, on average, and 0.5 eV too high on germanium. Barriers for holes were 0.7 eV too high on average, and Al₂O₃'s and HfO₂'s on silicon 0.9 to 2.3 eV too high. Nine of the alloy channels weren't compared, SiGe among them. The channel's gap, which the barrier for electrons subtracts, is unchecked, as are the density, the permittivity and the bonds.", "properties": {}}, "caveats": ["By our own rule, a cell is partly crystallised if its cations' strongest Bragg peak is over half a perfect crystal's. Glassy ones have 0.15 to 0.4 of it, and some lie between.", "The hybrid's gaps of these glasses can miss those of real films by about 2 eV either way. Silica's is 9.9 eV against a measured 8.9 (Afanas'ev and Stesmans, 2000)."], "quench_ps": 13.8, "partly_crystallised": false, "density_g_cm3": 5.945, "optical_permittivity_zz": 3.966, "gap_ev": {"r2scan": 3.908, "hse06": 4.973, "dielectric_dependent_pbe0": 5.762, "dielectric_dependent_pbe0_with_vibrations": 5.692}, "cations": {"Hf": {"anions_around": 6.5, "median_bond_angstrom": 2.116}, "Nb": {"anions_around": 5.312, "median_bond_angstrom": 1.926}}, "largest_force_left_ev_angstrom": 0.04, "structure_from_learned_potential": {"lattice_angstrom": [[11.547, 0.0, 0.0], [0.0, 11.547, 0.0], [0.0, 0.0, 11.547]], "sites_fractional": [["O", 0.7563, 0.1997, 0.2331], ["Hf", 0.6264, 0.8052, 0.9961], ["Nb", 0.9897, 0.7275, 0.405], ["Hf", 0.2435, 0.8086, 0.3919], ["O", 0.0325, 0.0028, 0.8129], ["O", 0.5509, 0.6404, 0.5466], ["O", 0.161, 0.2231, 0.773], ["Hf", 0.9436, 0.1729, 0.5095], ["Hf", 0.6483, 0.0956, 0.92], ["O", 0.4955, 0.5192, 0.034], ["O", 0.93, 0.4748, 0.6971], ["O", 0.8738, 0.0206, 0.0949], ["Hf", 0.5746, 0.4721, 0.5995], ["Nb", 0.2506, 0.1855, 0.1477], ["O", 0.5592, 0.7002, 0.8743], ["O", 0.2827, 0.674, 0.5024], ["O", 0.2922, 0.0092, 0.7346], ["O", 0.9356, 0.2936, 0.0962], ["Nb", 0.5053, 0.8, 0.5323], ["O", 0.8523, 0.3327, 0.4239], ["Nb", 0.6292, 0.0742, 0.2033], ["Hf", 0.4198, 0.0645, 0.4041], ["O", 0.5977, 0.9195, 0.8588], ["O", 0.7172, 0.9777, 0.2938], ["O", 0.7399, 0.2595, 0.9081], ["O", 0.3267, 0.0738, 0.0657], ["O", 0.1207, 0.1128, 0.1977], ["O", 0.188, 0.314, 0.0661], ["O", 0.9647, 0.328, 0.8648], ["Hf", 0.7295, 0.6603, 0.4352], ["O", 0.8819, 0.5864, 0.3764], ["O", 0.739, 0.5175, 0.5328], ["Nb", 0.8488, 0.6375, 0.028], ["O", 0.7472, 0.1445, 0.4733], ["O", 0.8072, 0.03, 0.8763], ["O", 0.8863, 0.1707, 0.6793], ["O", 0.4965, 0.1085, 0.8334], ["Hf", 0.086, 0.7654, 0.1372], ["O", 0.4886, 0.7888, 0.1088], ["O", 0.8393, 0.805, 0.399], ["O", 0.8956, 0.988, 0.5469], ["O", 0.0236, 0.3271, 0.5578], ["Nb", 0.4401, 0.9575, 0.8075], ["O", 0.0796, 0.6716, 0.7526], ["O", 0.4606, 0.4527, 0.2635], ["O", 0.62, 0.1881, 0.0701], ["Hf", 0.9168, 0.4754, 0.5155], ["O", 0.2605, 0.8535, 0.2034], ["O", 0.5597, 0.1725, 0.3232], ["Hf", 0.7391, 0.9559, 0.4688], ["O", 0.6749, 0.8044, 0.5287], ["O", 0.0666, 0.9263, 0.0662], ["Nb", 0.7079, 0.2669, 0.3793], ["O", 0.6845, 0.3948, 0.7118], ["O", 0.3752, 0.898, 0.942], ["O", 0.2468, 0.416, 0.3888], ["O", 0.2024, 0.6722, 0.0606], ["O", 0.8325, 0.6057, 0.8451], ["O", 0.0119, 0.8769, 0.2787], ["Hf", 0.9358, 0.9175, 0.9489], ["O", 0.4231, 0.7957, 0.3966], ["O", 0.468, 0.9985, 0.2301], ["O", 0.8878, 0.8449, 0.7642], ["O", 0.3956, 0.2007, 0.4969], ["O", 0.0917, 0.8099, 0.4936], ["Nb", 0.9819, 0.0206, 0.2142], ["Nb", 0.8455, 0.016, 0.7083], ["Nb", 0.0436, 0.3728, 0.0032], ["Nb", 0.1464, 0.0751, 0.7196], ["O", 0.1474, 0.4489, 0.8769], ["O", 0.5898, 0.3575, 0.4536], ["Hf", 0.4059, 0.3427, 0.4003], ["O", 0.0032, 0.7396, 0.9584], ["O", 0.0067, 0.5268, 0.0256], ["Hf", 0.0812, 0.3704, 0.7233], ["O", 0.406, 0.4551, 0.5337], ["Hf", 0.7617, 0.3055, 0.0793], ["O", 0.0956, 0.0979, 0.5716], ["O", 0.6909, 0.6491, 0.0783], ["O", 0.8954, 0.6774, 0.5757], ["Hf", 0.8046, 0.412, 0.8237], ["O", 0.6238, 0.6328, 0.3021], ["O", 0.0695, 0.5634, 0.4856], ["Nb", 0.2345, 0.5217, 0.511], ["O", 0.6834, 0.4094, 0.2041], ["O", 0.7889, 0.4631, 0.9983], ["O", 0.2777, 0.9734, 0.4218], ["O", 0.7017, 0.0018, 0.655], ["O", 0.4893, 0.4928, 0.7582], ["O", 0.8008, 0.8054, 0.9867], ["Nb", 0.3824, 0.9088, 0.1167], ["O", 0.6217, 0.9768, 0.0612], ["O", 0.9463, 0.1056, 0.3455], ["O", 0.9235, 0.686, 0.1601], ["Nb", 0.9246, 0.6895, 0.7326], ["Nb", 0.457, 0.5801, 0.884], ["Hf", 0.1463, 0.6194, 0.9102], ["O", 0.3386, 0.2118, 0.2765], ["O", 0.5471, 0.9697, 0.4794], ["O", 0.311, 0.6383, 0.8588], ["O", 0.123, 0.6975, 0.302], ["O", 0.4459, 0.8504, 0.6748], ["O", 0.2071, 0.4633, 0.6579], ["Nb", 0.575, 0.5279, 0.1868]]}, "structure_after_r2scan": {"lattice_angstrom": [[11.563, -0.015, -0.24], [-0.015, 11.415, 0.069], [-0.24, 0.069, 11.632]], "sites_fractional": [["O", 0.7575, 0.2001, 0.2319], ["Hf", 0.6216, 0.8027, 0.9993], ["Nb", 0.9894, 0.7277, 0.3994], ["Hf", 0.2439, 0.808, 0.3939], ["O", 0.0274, 0.0024, 0.8169], ["O", 0.5575, 0.6418, 0.5483], ["O", 0.162, 0.2197, 0.7807], ["Hf", 0.9433, 0.1741, 0.5106], ["Hf", 0.6474, 0.0963, 0.9197], ["O", 0.4997, 0.5123, 0.0294], ["O", 0.9332, 0.4756, 0.7003], ["O", 0.8671, 0.0253, 0.0931], ["Hf", 0.5769, 0.4712, 0.597], ["Nb", 0.2464, 0.1771, 0.1462], ["O", 0.5526, 0.7008, 0.8754], ["O", 0.2834, 0.6736, 0.5089], ["O", 0.2863, 0.9992, 0.746], ["O", 0.9372, 0.2942, 0.0985], ["Nb", 0.51, 0.8037, 0.5319], ["O", 0.8542, 0.334, 0.4216], ["Nb", 0.629, 0.0759, 0.1991], ["Hf", 0.4215, 0.0679, 0.397], ["O", 0.6025, 0.9203, 0.8575], ["O", 0.7193, 0.9773, 0.2891], ["O", 0.7412, 0.2617, 0.9118], ["O", 0.3131, 0.0612, 0.066], ["O", 0.1159, 0.1151, 0.2036], ["O", 0.1877, 0.3075, 0.0619], ["O", 0.9652, 0.323, 0.8665], ["Hf", 0.7312, 0.6622, 0.4384], ["O", 0.8796, 0.5875, 0.3777], ["O", 0.7413, 0.5141, 0.5322], ["Nb", 0.8499, 0.6387, 0.028], ["O", 0.7496, 0.1469, 0.4667], ["O", 0.805, 0.0353, 0.8723], ["O", 0.8862, 0.1763, 0.6759], ["O", 0.4946, 0.1078, 0.8308], ["Hf", 0.0885, 0.7666, 0.1374], ["O", 0.492, 0.7784, 0.1186], ["O", 0.8399, 0.808, 0.3971], ["O", 0.8952, 0.9874, 0.5525], ["O", 0.026, 0.3286, 0.5619], ["Nb", 0.4425, 0.9531, 0.8076], ["O", 0.0766, 0.6818, 0.758], ["O", 0.4586, 0.4575, 0.2596], ["O", 0.6188, 0.1905, 0.0666], ["Hf", 0.9181, 0.4758, 0.5182], ["O", 0.2611, 0.8514, 0.2065], ["O", 0.5633, 0.1733, 0.3174], ["Hf", 0.7422, 0.9582, 0.4641], ["O", 0.68, 0.8071, 0.5286], ["O", 0.0605, 0.9306, 0.0707], ["Nb", 0.706, 0.2737, 0.3732], ["O", 0.6874, 0.392, 0.7114], ["O", 0.389, 0.8907, 0.9456], ["O", 0.241, 0.4175, 0.3894], ["O", 0.2075, 0.6827, 0.0586], ["O", 0.8312, 0.6052, 0.8429], ["O", 0.0088, 0.8732, 0.2761], ["Hf", 0.93, 0.9209, 0.9499], ["O", 0.4236, 0.7903, 0.3979], ["O", 0.4691, 0.9964, 0.2265], ["O", 0.88, 0.8457, 0.7641], ["O", 0.4035, 0.2035, 0.4903], ["O", 0.0925, 0.8092, 0.4903], ["Nb", 0.9766, 0.0216, 0.2154], ["Nb", 0.8407, 0.0206, 0.7075], ["Nb", 0.0421, 0.3714, 0.005], ["Nb", 0.1431, 0.0708, 0.7271], ["O", 0.1457, 0.4502, 0.8802], ["O", 0.5896, 0.3607, 0.4482], ["Hf", 0.4012, 0.3492, 0.3953], ["O", 0.9989, 0.7425, 0.9626], ["O", 0.011, 0.5292, 0.0246], ["Hf", 0.0846, 0.37, 0.7285], ["O", 0.4069, 0.4562, 0.5316], ["Hf", 0.7621, 0.3077, 0.081], ["O", 0.0952, 0.0973, 0.5778], ["O", 0.6923, 0.648, 0.0795], ["O", 0.8938, 0.6775, 0.5757], ["Hf", 0.8078, 0.4131, 0.8246], ["O", 0.6255, 0.6341, 0.3024], ["O", 0.0696, 0.5646, 0.488], ["Nb", 0.2338, 0.5199, 0.5153], ["O", 0.6823, 0.4093, 0.2071], ["O", 0.7923, 0.4652, 0.0003], ["O", 0.2815, 0.9747, 0.4187], ["O", 0.6978, 0.009, 0.6486], ["O", 0.4934, 0.4929, 0.7536], ["O", 0.7959, 0.8065, 0.985], ["Nb", 0.384, 0.8985, 0.1191], ["O", 0.616, 0.976, 0.0601], ["O", 0.9452, 0.0995, 0.349], ["O", 0.9266, 0.6806, 0.1616], ["Nb", 0.9206, 0.6911, 0.7322], ["Nb", 0.4567, 0.5737, 0.8797], ["Hf", 0.1462, 0.6219, 0.9122], ["O", 0.3417, 0.21, 0.2717], ["O", 0.5508, 0.9692, 0.471], ["O", 0.309, 0.6309, 0.8588], ["O", 0.1249, 0.6965, 0.3024], ["O", 0.4495, 0.855, 0.6704], ["O", 0.2117, 0.4591, 0.6616], ["Nb", 0.574, 0.5312, 0.1858]]}, "run_times": ["r²SCAN and HSE06 on the channel's crystal in our DFT code (8 atoms): 120 s on 16 vCPUs (Intel Xeon).", "melt and quench of the insulator on the channel with PET-MAD, 10 runs (221 atoms): 998 to 1,683 s each on 16 vCPUs (AMD EPYC).", "r²SCAN relaxation of the stack in our DFT code, 10 runs (221 atoms): 234 to 936 s each on 16 vCPUs (AMD EPYC, Intel Xeon).", "melt, quench and vibrations of the glass with PET-MAD, on its energy's gradient, 6 runs (104 atoms): 3,554 to 3,708 s each on 4 vCPUs (AMD EPYC).", "r²SCAN relaxation of the glass in our DFT code, 6 runs (104 atoms): 164 to 990 s each on 16 vCPUs (AMD EPYC, Intel Xeon).", "levels of the glass in our DFT code, once with HSE06 and twice with dielectric-dependent PBE0, 6 runs (104 atoms): 339 to 436 s each on 16 vCPUs (AMD EPYC)."]}